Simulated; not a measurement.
{"formula": "Ba4IrAg3", "space_group": "Pm", "property": "Mössbauer parameters", "of": {"nucleus": "193Ir"}, "method": {"name": "r²SCAN", "program": "dft", "known_error": "These runs use's own PAW data, which differ from the ground state's."}, "notes": ["Spin–orbit coupling is left out, which can move the gradients at and beside Ir. In our tests it moved some heavy elements' by next to nothing, and Bi's in Bi₂Se₃ by over half."], "values": {"sites": {"Ir": {"isomer_shift_mm_per_s": 1.71, "quadrupole_splitting_mm_per_s": 1.55, "Vzz_1e21_V_per_m2": 10.0, "asymmetry": 0.06, "Vzz_axis": "at 89° to its shortest bond (to Ag)"}}}, "structure": {"cell": {"a": 6.518, "b": 4.755, "c": 8.653, "beta": 90.34}, "sites": [["Ba", "1a", 0, 0, 0], ["Ba", "1a", 0.2602, 0, 0.4764], ["Ba", "1b", 0.5059, 0.5, 0.8799], ["Ba", "1b", 0.7276, 0.5, 0.3285], ["Ir", "1a", 0.4994, 0, 0.137], ["Ag", "1a", 0.7675, 0, 0.6339], ["Ag", "1b", 0.2485, 0.5, 0.2036], ["Ag", "1b", 0.9907, 0.5, 0.6992]], "relaxed_in": "r²SCAN", "starting_structure": "a calculated one from the Open Quantum Materials Database"}, "ground_state": {"method": "r²SCAN", "program": "dft", "energy_above_hull_meV_per_atom": 58, "magnetic_order": "none"}, "notes_on_the_results": {"notes": ["The parameters are for atoms at rest. Velocities are for the γ ray of 73 keV. The splitting has the sign of eQVzz, for the ground level's tabulated quadrupole moment Q of +751 mb (Stone, IAEA, INDC(NDS)-0833, 2021).", "By Löwdin's projections in the DFT code, Ir's d orbitals hold 8.37 electrons, and dxy + dx²−y² − (dxz + dyz)/2 − dz² is −0.04, with z along the axis of Vzz. These counts move charge from anions to cations, so they compare only between sites with like neighbours, and to about 0.03 electron. A positive imbalance makes Vzz more positive, but uneven p orbitals, which aren't counted, often outweigh it.", "The isomer shift is against Ir metal, from the density at the nucleus by a straight line that is fitted to the measured shifts of 7 sites. So few sites make the known error itself unsure, and five of them are complex ions, which we calculated in salts of our own choice."]}, "run_times": {"this_property": ["r²SCAN single point with electric field gradients (8 atoms, 1,512 k-points): 2.1 min on 16 vCPUs (Intel Xeon).", "r²SCAN single point with electric field gradients on a coarser k-mesh as a check (8 atoms, 700 k-points): 2.4 min on 4 vCPUs (Intel Xeon).", "r²SCAN single point (8 atoms, 336 k-points): 24 s on 16 vCPUs (AMD EPYC).", "Together these used 50 vCPU-minutes."]}}